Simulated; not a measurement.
{"formula": "SrAu12", "space_group": "I4/mmm", "property": "relaxed structure and formation energy", "method": {"name": "r²SCAN", "program": "dft", "known_error": "On alloys and other crystals with few anions or none in our tests, it missed measured formation enthalpies by 0.05 eV per atom and volumes by 1.5% on average. Its competing phases and elements may have used any of our builds. Put on one zero, their energies agreed within 0.13 meV per atom in nine of ten, but about one magnetic run in fifty ended in another state."}, "notes": ["A learned potential took the relaxation's first steps, and DFT finished it. No distortion of lower symmetry was looked for, except any that an order of spins or orbitals brings, so the crystal may be unstable against one.", "The values with spin–orbit coupling rest on a further run, with no atom moved. All the others leave it out.", "The hull is built from a list of measured and predicted phases of these elements, in the same method. Most of those were relaxed by a learned potential and then loosely by DFT, which in a few left the potential's cell as it was.", "In our tests the cohesive energies of 22 transition metals missed by 0.4 eV per atom on average, and a compound carries its elements' errors in proportion.", "The states at the Fermi level are averaged over about 0.1 eV.", "A label such as Au1 counts that element's sites, in the structure's order.", "The formation energy is relative to fcc Sr (ferromagnetic in r²SCAN, unlike the real metal; the moments lower that metal by about 8 meV per Sr atom) and fcc Au.", "Our list of phases has no other structure of this formula, so none was compared."], "values": {"formation_energy_eV_per_atom": -0.211, "energy_above_hull_meV_per_atom": 12, "cohesive_energy_eV_per_atom": 3.51, "band_gap_eV": 0.0, "states_at_fermi_level_per_eV_per_atom": 0.22, "unenhanced_sommerfeld_coefficient_mJ_per_K2_per_mol_of_atoms": 0.53, "density_g_per_cm3": 16.12, "volume_Å3_per_atom": 19.42, "magnetic_order": "none", "formation_energy_with_spin_orbit_eV_per_atom": -0.209, "band_gap_with_spin_orbit_eV": 0.0, "states_at_fermi_level_with_spin_orbit_per_eV_per_atom": 0.24, "dimensions_of_bonding": 3, "is_polar": false, "nearest_neighbours_Å": {"Au–Au": 2.77, "Sr–Au": 3.29}, "neighbours": {"Sr": "20 Au (4 at 3.29, 8 at 3.50 and 8 at 3.62 Å)", "Au1": "10 Au (4 at 2.77, 2 at 2.84 and 4 at 2.91 Å) and 2 Sr at 3.62 Å [icosahedron]", "Au2": "13 Au (9 at 2.85 to 3.10 and 4 at 3.48 Å) and 1 Sr at 3.29 Å", "Au3": "10 Au at 2.77 to 3.10 Å and 2 Sr at 3.50 Å [distorted icosahedron]"}, "lowest_mixture_of_other_formulas": [{"formula": "Sr2Au17", "space_group": "R-3m", "share_of_atoms": 0.731, "formation_energy_eV_per_atom": -0.305, "structure_is_from": "Alexandria"}, {"formula": "Au", "share_of_atoms": 0.269}], "energy_above_that_mixture_meV_per_atom": 12}, "structure": {"cell": {"a": 9.432, "c": 5.675}, "sites": [["Sr", "2a", 0, 0, 0], ["Au", "8f", 0.25, 0.25, 0.25], ["Au", "8i", 0.3491, 0, 0], ["Au", "8j", 0.2825, 0.5, 0]], "relaxed_in": "r²SCAN", "before_relaxation": {"source": "a calculated one from the Alexandria database", "space_group": "I4/mmm", "cell": {"a": 9.557, "c": 5.71}, "sites": [["Sr", "2a", 0, 0, 0], ["Au", "8f", 0.25, 0.25, 0.25], ["Au", "8i", 0.3498, 0, 0], ["Au", "8j", 0.2827, 0.5, 0]]}}, "notes_on_the_results": {"notes": ["The relaxed crystal is itself among the listed phases, one from Alexandria.", "No lower state came from starting with parallel spins."]}, "run_times": {"relaxation_and_ground_state": ["The learned potential PET-MAD, first guess at the structure, which DFT may not use (13 atoms): 12 s on 4 vCPUs (Intel Xeon).", "r²SCAN single point, 5 runs (13 atoms): from 14 s (32 k-points, spin-polarised) to 33 s (360 k-points) on 4 vCPUs (AMD EPYC), summing to 1.9 min.", "r²SCAN relaxation (13 atoms, 160 k-points, 6 steps): 13 s on 16 vCPUs (AMD EPYC).", "r²SCAN single point with band energies (13 atoms, 180 k-points, bands at 94 k-points): 16 s on 16 vCPUs (AMD EPYC).", "r²SCAN single point with density of states (13 atoms, 81 k-points, 648-point k-mesh for the density of states): 9 s on 16 vCPUs (AMD EPYC).", "r²SCAN+SOC single point with density of states (13 atoms, 81 k-points, 648-point k-mesh for the density of states): 33 s on 16 vCPUs (AMD EPYC).", "Together these used 27 vCPU-minutes."]}}